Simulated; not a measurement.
{"property": "energy of a planar fault", "host": "BAs", "host_structure": "zinc-blende", "fault": "coherent twin boundary on (1 1 1)", "condition": "2×10²⁰ free holes per cm³", "series": ["The coherent twin boundary on (1 1 1) in zinc-blende BAs, by free carriers"], "definition": "The energy is the excess over the perfect crystal, for each unit of the fault's area. The twin is a rotated one, which keeps the crystal's polarity. A negative energy means that the faulted crystal lies below the perfect one. The carriers have a uniform background of opposite charge in place of dopants, in the neutral crystal's lattice. The smearing weakens their binding, and a deep level can draw only on the carriers of this short cell.", "method": "r²SCAN, with plane waves and PAW, in a periodic cell of 52 atoms with no vacuum, and two boundaries in its 72 Å. The stacking defines the structure, so none was searched for. The atoms and the cell relaxed along the normal, keeping the threefold symmetry. The plane waves faded out smoothly about a cutoff of 390 eV, with Gaussian smearing of 0.1 eV, and energies are taken to zero width. It was relaxed on 15×15×1 k-points, and its energy is on 30×30×2. The DFT code's search for lower electronic states ran on each final structure, and included magnetic ones. HSE06, PBEsol and LDA repeated it as single points on r²SCAN's structures, at 300, 300 and 300 eV. The structures were scaled by 0.997 for PBEsol and 0.989 for LDA, which brings the pure host to that functional's own volume. HSE06 took the coarser mesh, and its energies add r²SCAN's change from that to the finer one. There is no spin–orbit coupling, and no vibration or temperature. Neighbours are listed out to 2.53 Å, or to 1.22 times the nearest one's distance if that is more.", "known_errors": "Against measured intrinsic, I2 and single Shockley faults in 20 semiconductors, the median error was 10% (6 mJ/m²) in r²SCAN, 11% in HSE06, 18% in PBEsol and 29% in LDA. r²SCAN missed by a factor of 1.7 to 4.6 in ZnO, where it was low, and in GaN, InN, BeO, ZnS and ZnSe, where it was high. Other stackings' energies weren't checked. Cells half as long again moved 14 faults' energies by 1.2 mJ/m² (0.5%) on average, and at most by 9 (2.5%). The effect of strain or of carriers hasn't been checked against measurements.", "fault_energy_mJ_per_m2": {"r2SCAN": 15.2, "HSE06": 14.0, "PBEsol": -0.9, "LDA": -1.7}, "agreement": "A method is within 2 of zero, so the sign is unsure. They span 16.9, or 213% of their mean size.", "at_the_fault_r2SCAN": {"energy_for_each_cell_of_the_plane_meV": 9.4, "area_of_that_cell_ang2": 9.91, "on_the_coarser_mesh_mJ_per_m2": 14.6, "expansion_along_the_normal_ang": 0.025, "layers_by_cubic_or_hexagonal_stacking": "cccccchcccccccccccchcccccc", "nearest_inequivalent_atoms": [{"element": "As", "height_ang": -4.5, "stacking": "cubic", "neighbours_ang": "4 B at 2.072", "bader_charge_e": -0.21}, {"element": "B", "height_ang": -3.81, "stacking": "cubic", "neighbours_ang": "4 As at 2.071", "bader_charge_e": 0.22}, {"element": "As", "height_ang": -1.74, "stacking": "cubic", "neighbours_ang": "4 B at 2.072", "bader_charge_e": -0.2}, {"element": "B", "height_ang": -1.05, "stacking": "hexagonal", "neighbours_ang": "3 As at 2.073, 1 As at 2.092", "bader_charge_e": 0.2}, {"element": "As", "height_ang": 1.05, "stacking": "hexagonal", "neighbours_ang": "3 B at 2.074, 1 B at 2.092", "bader_charge_e": -0.21}, {"element": "B", "height_ang": 1.74, "stacking": "cubic", "neighbours_ang": "1 As at 2.068, 3 As at 2.074", "bader_charge_e": 0.21}, {"element": "As", "height_ang": 3.81, "stacking": "cubic", "neighbours_ang": "4 B at 2.071", "bader_charge_e": -0.2}, {"element": "B", "height_ang": 4.5, "stacking": "cubic", "neighbours_ang": "4 As at 2.072", "bader_charge_e": 0.21}]}, "perfect_crystal_r2SCAN": {"space_group": "F-43m (216)", "unstrained_cell_to_which_the_indices_refer": {"a_ang": 4.785, "b_ang": 4.785, "c_ang": 4.785, "alpha": 90.0, "beta": 90.0, "gamma": 90.0}, "bulk_modulus_at_fixed_shape_and_sites_GPa": 141, "unstrained_gap_eV": 1.38, "atoms": [{"element": "As", "neighbours_ang": "4 B at 2.072", "bader_charge_e": -0.21}, {"element": "B", "neighbours_ang": "4 As at 2.072", "bader_charge_e": 0.21}]}, "structure_r2SCAN": {"space_group": "P6_3mc (186)", "cell_ang": [[3.383, 0.0, 0.0], [1.692, 2.93, 0.0], [0.0, 0.0, 71.871]], "atoms_ang": ["B 0.000 0.000 -0.024", "As 0.000 0.000 2.047", "B 3.383 1.953 2.738", "As 3.383 1.953 4.810", "B 1.692 0.977 5.501", "As 1.692 0.977 7.572", "B 0.000 0.000 8.263", "As 0.000 0.000 10.335", "B 3.383 1.953 11.026", "As 3.383 1.953 13.097", "B 1.692 0.977 13.788", "As 1.692 0.977 15.858", "B 0.000 0.000 16.551", "As 0.000 0.000 18.643", "B 1.692 0.977 19.340", "As 1.692 0.977 21.408", "B 3.383 1.953 22.099", "As 3.383 1.953 24.170", "B 0.000 0.000 24.861", "As 0.000 0.000 26.932", "B 1.692 0.977 27.623", "As 1.692 0.977 29.695", "B 3.383 1.953 30.386", "As 3.383 1.953 32.457", "B 0.000 0.000 33.149", "As 0.000 0.000 35.220", "B 1.692 0.977 35.911", "As 1.692 0.977 37.983", "B 3.383 1.953 38.674", "As 3.383 1.953 40.745", "B 0.000 0.000 41.436", "As 0.000 0.000 43.508", "B 1.692 0.977 44.199", "As 1.692 0.977 46.270", "B 3.383 1.953 46.962", "As 3.383 1.953 49.033", "B 0.000 0.000 49.724", "As 0.000 0.000 51.794", "B 1.692 0.977 52.486", "As 1.692 0.977 54.579", "B 0.000 0.000 55.276", "As 0.000 0.000 57.343", "B 3.383 1.953 58.034", "As 3.383 1.953 60.105", "B 1.692 0.977 60.797", "As 1.692 0.977 62.868", "B 0.000 0.000 63.559", "As 0.000 0.000 65.631", "B 3.383 1.953 66.322", "As 3.383 1.953 68.393", "B 1.692 0.977 69.084", "As 1.692 0.977 71.156"]}, "notes_on_the_results": {"doubts": ["In HSE06 the DFT code warned of excitonic_instability. That is a numerical caution on a cell with little or no gap, and not a finding."]}, "run_times": ["r²SCAN relaxation of the perfect crystal, in the DFT code (2 atoms): 7 s on 8 vCPUs (AMD EPYC).", "r²SCAN relaxation of a fault, with single points of it and of the perfect crystal, in the DFT code (52 atoms): 1,517 s on 16 vCPUs (Intel Xeon).", "HSE06 single points on r²SCAN's structures, in the DFT code (52 atoms): 1,139 s on 16 vCPUs (AMD EPYC).", "PBEsol search for the perfect crystal's volume, in the DFT code (2 atoms): 7 s on 8 vCPUs (AMD EPYC).", "PBEsol single points on r²SCAN's structures, in the DFT code (52 atoms): 548 s on 16 vCPUs (Intel Xeon).", "LDA search for the perfect crystal's volume, in the DFT code (2 atoms): 5 s on 8 vCPUs (Intel Xeon).", "LDA single points on r²SCAN's structures, in the DFT code (52 atoms): 784 s on 16 vCPUs (Intel Xeon)."]}